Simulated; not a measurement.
{"formula": "SrHfF6", "space_group": "Cmme", "property": "electronic permittivity and Born charges", "method": {"name": "HSE06 perturbation theory, with the ions held, on the structure from r²SCAN", "program": "dft", "known_error": "In our tests of HSE06 on 19 crystals without moments, the electronic permittivity was typically 2% from the measured one, and at worst 35% too low."}, "notes": ["The indices and the reflectance, at normal incidence, hold well below the gap and above the vibrations, and the polarisability is by Clausius and Mossotti's relation. A single permittivity is a mean over directions, and the single index and the reflectance follow from the mean electronic permittivity. The principal indices are listed lowest first, and the birefringence is their spread.", "Tensors have x along a and y in the plane of a and b, and a Born tensor is that of the atom at its site's listed position, with a row for each direction of the field. An element's sites are numbered in the structure's order.", "The structure's stability wasn't tested in HSE06.", "The values leave out spin–orbit coupling.", "The remaining notes are on the crystal's structure and ground state.", "The gap of a halide in r²SCAN is typically 25 to 35% too narrow, by our tests."], "structure": {"cell": {"a": 7.502, "b": 10.926, "c": 5.321}, "sites": [["Sr", "4g", 0, 0.25, 0.4527], ["Hf", "4a", 0.25, 0, 0], ["F", "8m", 0, 0.0756, 0.1535], ["F", "16o", 0.189, 0.1279, 0.7395]], "relaxed_in": "r²SCAN", "starting_structure": "a calculated one from the Open Quantum Materials Database"}, "values": {"electronic_permittivity": 2.27, "refractive_index": 1.51, "principal_refractive_indices": [1.503, 1.508, 1.513], "birefringence": 0.01, "reflectance_below_the_gap": 0.041, "electronic_polarisability_Å3_per_formula_unit": 7.76, "electronic_permittivity_tensor": [[2.29, 0, 0], [0, 2.27, 0], [0, 0, 2.26]], "born_charges_e": [{"site": "Sr", "mean": 2.63, "tensor": [[2.41, 0, 0], [0, 2.78, 0], [0, 0, 2.71]]}, {"site": "Hf", "mean": 4.56, "tensor": [[4.83, 0, 0], [0, 4.44, 0], [0, 0, 4.43]]}, {"site": "F1", "mean": -1.2, "tensor": [[-1.71, 0, 0], [0, -0.96, -0.32], [0, -0.34, -0.91]]}, {"site": "F2", "mean": -1.2, "tensor": [[-0.95, 0.17, -0.21], [0.21, -1.32, 0.65], [-0.21, 0.64, -1.33]]}]}, "ground_state": {"method": "r²SCAN", "program": "dft", "energy_above_hull_meV_per_atom": 0, "magnetic_order": "none"}, "run_times": {"this_property": ["HSE06 single point (16 atoms, 16 k-points): 9 s on 16 vCPUs (AMD EPYC).", "HSE06 DFPT permittivity and Born charges with their ground state (16 atoms, 16 k-points, further k-points of its own for the field's response): 28 s on 16 vCPUs (AMD EPYC).", "Together these used 9.9 vCPU-minutes."]}}